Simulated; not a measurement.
{"formula": "La4SnAs2Te", "space_group": "P2/m", "property": "Mössbauer parameters", "of": {"nucleus": "119Sn"}, "method": {"name": "r²SCAN+rVV10", "program": "dft", "known_error": "In our tests its isomer shifts missed 27 measured ones by 0.12 mm/s on average, and its splittings were typically a quarter off, and too large for tin(II)."}, "notes": ["The parameters are for atoms at rest. Velocities are for the γ ray of 23.87 keV. The splitting has the sign of eQVzz, for the excited level's tabulated quadrupole moment Q of −132 mb (Stone, IAEA, INDC(NDS)-0833, 2021).", "The isomer shift is against CaSnO₃ or SnO₂, from the density at the nucleus by a straight line that is fitted to the measured shifts of 27 sites. How well it ranks similar crystals hasn't been tested.", "Spin–orbit coupling is left out, which can move the gradients at and beside Sn and Te. In our tests it moved some heavy elements' by next to nothing, and Bi's in Bi₂Se₃ by over half."], "structure": {"cell": {"a": 7.768, "b": 4.426, "c": 7.839, "beta": 108.79}, "sites": [["La", "2m", 0.2381, 0, 0.7297], ["La", "2n", 0.2544, 0.5, 0.2672], ["Sn", "1a", 0, 0, 0], ["As", "1f", 0, 0.5, 0.5], ["As", "1g", 0.5, 0, 0.5], ["Te", "1e", 0.5, 0.5, 0]], "relaxed_in": "r²SCAN+rVV10", "starting_structure": "a calculated one from the Alexandria database"}, "values": {"sites": {"Sn": {"isomer_shift_mm_per_s": 2.07, "quadrupole_splitting_mm_per_s": -0.75, "Vzz_1e21_V_per_m2": 8.79, "asymmetry": 0.42, "Vzz_axis": "along b"}}}, "ground_state": {"method": "r²SCAN+rVV10", "program": "dft", "energy_above_hull_meV_per_atom": 38, "magnetic_order": "none"}, "notes_on_the_results": {"notes": ["By Löwdin's projections, Sn's valence shell holds 1.43 s and 3.15 p electrons, of which the p orbital along the axis of Vzz holds 0.99 electrons, and the two across it 1.08 each on average. These counts move charge from anions to cations, so they compare only between sites with like neighbours, and to about 0.03 electron. In our tests an imbalance of under 0.2 electron followed the gradient poorly. In a few test crystals an s electron was worth about +3.6 mm/s of shift, and a p electron −0.4."]}, "run_times": {"this_property": ["r²SCAN+rVV10 single point with electric field gradients, 2 runs (8 atoms): 17 s (770 k-points) and 45 s (1,620 k-points) on 16 vCPUs (AMD EPYC).", "r²SCAN+rVV10 single point (8 atoms, 336 k-points): 23 s on 16 vCPUs (AMD EPYC).", "Together these used 23 vCPU-minutes."]}}